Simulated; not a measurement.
{"formula": "Tl3PuCl6", "space_group": "P2_1/c", "property": "magnetic ground state among collinear orders", "method": {"name": "r²SCAN+U (U = 1 eV on Pu)", "program": "dft", "known_error": "Our tests don't give its error for the magnetic order of a compound of Np or Pu, and it can choose the wrong order, or give one to a crystal that really has none."}, "notes": ["The moments are spins alone, and a site's is that within a sphere whose radius is about 0.4 of its atom's shortest bond.", "The values with spin–orbit coupling rest on a further run, with no atom moved and the spins started along c. All the others leave it out. A small change in an actinide's spin doesn't show that the coupling matters little.", "The moments on plutonium are the spins alone, without the orbital moment, which opposes the spin and is usually as large or larger. The real moments on plutonium, and their order, may be quite different, or they may vanish. With five 5f electrons plutonium's real moment is about 1 μB at most, and with six it is zero, so a larger spin here doesn't mean a larger real moment.", "With spin–orbit coupling a gap in r²SCAN+U is usually too narrow, so it needn't be nearer the real one than the gap without."], "caution": "Some of these results are doubtful; see the notes after them.", "values": {"magnetic_order": "ferromagnetic", "kind_of_order_is_decided_in_this_method": false, "net_moment_μB_per_formula_unit": 5.0, "magnetisation_T": 0.18, "site_moments_μB": {"Pu": 4.72}, "with_spin_orbit": {"sizes_of_spin_moments_μB": {"Pu": 4.55}, "net_spin_moment_μB_per_formula_unit": 4.85}, "without_it_on_the_same_k_points": {"sizes_of_spin_moments_μB": {"Pu": 4.72}, "net_spin_moment_μB_per_formula_unit": 5.0}, "list_of_orders": [{"order": "parallel spins", "energy_meV_per_magnetic_atom": 0}, {"order": "spins opposed in none of the Pu–Pu pairs at 7.42 Å and half at 7.51 Å", "energy_meV_per_magnetic_atom": 0.0}, {"order": "spins opposed in all of the Pu–Pu pairs at 7.42 Å and none at 7.51 Å", "energy_meV_per_magnetic_atom": 0.2}, {"order": "spins opposed in all of the Pu–Pu pairs at 7.42 Å and all at 7.51 Å", "energy_meV_per_magnetic_atom": 0.2}]}, "structure": {"cell": {"a": 7.416, "b": 8.324, "c": 12.499, "beta": 121.27}, "sites": [["Tl", "2a", 0, 0, 0], ["Tl", "4e", 0.2017, 0.0805, 0.737], ["Pu", "2d", 0.5, 0, 0.5], ["Cl", "4e", 0.148, 0.1618, 0.4561], ["Cl", "4e", 0.2596, 0.7248, 0.4179], ["Cl", "4e", 0.4119, 0.0686, 0.2645]], "relaxed_in": "r²SCAN+U (U = 1 eV on Pu)", "starting_structure": "a calculated one from the Alexandria database"}, "ground_state": {"method": "r²SCAN+U", "program": "dft", "energy_above_hull_meV_per_atom": 27}, "notes_on_the_results": {"notes": ["By their coarse meshes of k-points, the list's energies can be several meV off.", "The magnetic order is undecided, since the lowest states are too close to rank with confidence. One of them has opposed spins and no net moment, and the values are for another. The spins lie 7.4 Å or more apart and hardly couple, so they would be paramagnetic at all but the lowest temperatures.", "This is the lowest state found from six collinear starts. The list's distances and energies, per Pu, are from rougher runs with fewer k-points, on the structure relaxed from parallel spins. With the full k-points, and relaxed only where that promised a gain, the best other state lies within 0.1 meV per Pu of it. The list leaves out further states, from +0.2 up.", "The electrons with a U may settle in several states, and this is the lowest that a search found in this cell."]}}